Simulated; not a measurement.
{"fragment": "Al(CH3CH(CH2)CH3)(EtCp)", "formula": "AlC11H18", "abbreviations": {"CH3CH(CH2)CH3": "isobutyl, C4H9", "EtCp": "ethylcyclopentadienyl, C7H9"}, "face": "CoAl(110)", "about": "Part of a network of reactions for the thermal atomic layer deposition of CoAl on itself. The slab was cut from the crystal at rev-vdW-DF2's lattice (a = 2.839 Å), and is 6.2 Å thick, with its lowest 50% of atoms held and Al and Co outermost. It's the face that NiAl and RhAl have lowest in rev-vdW-DF2, and its surface energy is 5% above that of CoAl's own lowest, (210), at the middle of the film's range of chemical potentials. In rev-vdW-DF2's tests of this slab with Cl, CO and an adatom, a finer k-mesh than the energies' moved an energy of adsorption by up to 0.02 eV (0.8%), a wider cell (where the site was the same) by 0.006 eV (0.3%), and more held layers by 0.04 eV (1.9%), where the percentages are of those energies' mean size. The clean slab has no moment in rev-vdW-DF2, but r²SCAN+rVV10 has a magnetic state that is 41 meV an atom lower, which isn't used.", "method": "Plane-wave PAW DFT. rev-vdW-DF2 made the structures and vibrations, from starts that learned potentials proposed, and r²SCAN+rVV10, optB88-vdW and RPBE are single points on those structures. optB88-vdW is close kin to rev-vdW-DF2, so their agreement shows little, and RPBE has no dispersion, so it binds large fragments too weakly. A star marks what is adsorbed. Each fragment is alone in its cell on a clean face, where a film that grows is crowded and rough. Energies are electronic, with no zero-point energy unless they say so. The slab is Al56Co56, with its lowest 56 atoms held, in a cell of 1.60 nm² by 25 Å, with a dipole correction. Its k-mesh is 2×2 shifted for structures and 2×2 shifted for energies, which are extrapolated from a Gaussian smearing of 0.2 eV. Each energy had a search for lower electronic states. rev-vdW-DF2's also tested for a magnet, and the other methods have spin only where it found one. Free molecules and solids were relaxed in rev-vdW-DF2 too, in cells and meshes of their own, and each method has one cutoff for them and the slab. Atoms count as bonded within 1.22 times the sum of their covalent radii plus 0.1 Å, and hollows of different stacking aren't told apart. Wavenumbers are with the slab held still, so by the reduced mass the stretch of a bond to one of its atoms is too low, by up to about half where that atom is much the lighter.", "search": "The learned potential PET-MAD relaxed 112 starts, which were made by docking it at random sites. It then tried 96 changes to the lowest. Another learned potential relaxed 144 more starts. DFT relaxed 3 of the proposed structures.", "known_errors": ["Against 9 binding energies of H, O and small molecules on Ru, Rh and Ir, derived from measurements, the mean absolute error was 0.33 eV (29% of the mean size) in rev-vdW-DF2, 0.49 (43%) in r²SCAN+rVV10, 0.33 (29%) in optB88-vdW and 0.29 (25%) in RPBE. In rev-vdW-DF2, all of them were too strong. RPBE's error is mostly that of NH₃ and two alkanes, which it binds too weakly or not at all. In rev-vdW-DF2, 7 differences between them of over 0.2 eV (0.61 on average) were 25% off, and 100% had the right sign. So rev-vdW-DF2 missed our pass mark (0.2 eV and 25%, with differences under 50% off and 85% right in sign). Trends between faces are barely tested. No measured case had a halogen, a precursor or a large ligand, or was on Mo or a compound.", "In all 26 whole reactions that were checked against tabulated enthalpies (of metal halides, carbonyls and RuO₄), all four methods put the way from the gaseous precursor to the film too far uphill, by a mean 1.6 to 1.9 eV a molecule (47% to 57% of the mean size). Their spread doesn't show this error, and how it's shared among the steps is unknown.", "A random 75 early fragments were searched again, about three times as hard and from another seed. In rev-vdW-DF2 that found a state over 0.1 eV lower (3% of a mean formation energy) in 6 of them, by at most 0.8 eV. The larger ones among them had had about 50 to 65 starts on PET-MAD, where later ones have 112."], "first_starts_that_became_something_else_on_PET-MAD": {"Al(EtCp)* + CH3CH(CH2)CH3*": 1}, "formation_energy_eV": {"reaction": "Al(solid) + 11 CH4(g) → Al(CH3CH(CH2)CH3)(EtCp)* + 13 H2(g)", "rev-vdW-DF2": 6.41, "r²SCAN+rVV10": 7.24, "optB88-vdW": 6.42, "RPBE": 10.03, "range": "3.62 eV, 48% of their mean size (0.83 eV without RPBE)", "signs": "agree"}, "in_rev-vdW-DF2": {"bonded": "Al to 2 Al and 2 Co; C to 1 Co (×2); C to 1 Al and 1 Co (×2); C to 1 Al", "bonds_to_the_slab_Å": {"Al1–Co(s)": [2.44, 2.46], "Al1–Al(s)": [2.55, 2.9], "C22–Co(s)": [2.11], "C23–Co(s)": [2.09], "C23–Al(s)": [2.46], "C25–Co(s)": [2.08], "C25–Al(s)": [2.47], "C27–Co(s)": [2.07], "C29–Al(s)": [2.23]}, "own_bonds_Å": {"Al1–C2": 1.99, "C2–C5": 1.54, "C5–C7": 1.53, "C5–C11": 1.53, "C15–C19": 1.53, "C19–C22": 1.52, "C22–C23": 1.45, "C23–C25": 1.5, "C25–C27": 1.45, "Al1–C29": 2.24, "C22–C29": 1.52, "C27–C29": 1.51}, "bader_charge_e": -0.32, "bader_charges_e": {"Al1": 1.81, "C2": -0.67, "C5": 0.08, "C7": 0.01, "C11": 0.03, "C15": 0.03, "C19": 0.05, "C22": -0.15, "C23": -0.27, "C25": -0.25, "C27": -0.2, "C29": -0.7}, "work_function_eV": {"clean": 5.01, "with_it": 4.42}, "d_band_centre_of_the_bonded_atoms_when_clean_eV": -0.72, "largest_move_of_a_slab_atom_Å": 0.17, "wavenumbers_cm-1": "25 31 62 75 80 100 117 132 153 164 188 197 211 218 243 246 276 327 349 360 372 398 420 439 543 576 612 621 656 720 769 800 804 836 842 897 902 926 930 933 937 948 956 993 1011 1026 1032 1041 1096 1140 1154 1164 1168 1181 1242 1259 1293 1296 1302 1306 1332 1343 1355 1362 1384 1411 1431 1436 1443 1446 1448 1453 2838 2878 2888 2892 2912 2921 2930 2931 2943 2970 2983 2990 2998 3007 3012 3016 3026 3038", "poses_and_their_eV_above_it_on_the_structures_mesh": [["Al to 2 Al and 2 Co; C to 1 Co (×2); C to 1 Al and 1 Co (×2); C to 1 Al", 0.0], ["Al to 2 Al and 2 Co; C to 1 Co (×2); C to 1 Al; C to 1 Al and 1 Co (×2)", 0.14]], "structure_Å": "Al1 0.00 0.00 1.77; C2 -0.54 0.77 3.53; H3 -1.63 0.62 3.59; H4 -0.11 0.18 4.37; C5 -0.20 2.26 3.72; H6 -0.51 2.81 2.81; C7 1.31 2.46 3.89; H8 1.87 2.08 3.02; H9 1.68 1.92 4.79; H10 1.57 3.52 4.01; C11 -0.96 2.86 4.90; H12 -2.05 2.76 4.76; H13 -0.69 2.35 5.84; H14 -0.73 3.93 5.03; C15 3.45 -1.17 4.31; H16 2.43 -0.95 4.66; H17 4.13 -0.51 4.86; H18 3.69 -2.21 4.57; C19 3.60 -0.93 2.80; H20 3.34 0.12 2.58; H21 4.66 -1.05 2.51; C22 2.75 -1.88 1.96; C23 3.15 -3.27 1.83; H24 4.06 -3.64 2.32; C25 1.92 -4.12 1.81; H26 1.93 -5.10 2.30; C27 0.77 -3.25 1.87; H28 -0.14 -3.59 2.37; C29 1.24 -1.83 2.14; H30 0.99 -1.56 3.19; Al(s) 1.01 -1.47 -0.05; Al(s) -1.32 1.82 -0.06; Co(s) -1.34 -0.64 -0.19; Co(s) 1.00 1.01 -0.20; Co(s) 3.33 -2.31 -0.03; Al(s) 3.36 -4.80 -0.08; Co(s) 1.02 -3.94 -0.06"}, "doubts": ["Some of these results are doubtful; see the notes after them."], "notes_on_the_results": {"doubts": ["It had the program's warning on its electronic state: unconfirmed nonmagnetic state.", "It has a ring that lies on the slab, and holds its Al by only one carbon, so it's well on the way to splitting."]}, "run_times": ["a search for a fragment's poses with the learned potential PET-MAD (142 atoms): 1,389 s on 16 vCPUs (AMD EPYC).", "relaxations with a learned potential, and not DFT (142 atoms): 40 s on one shared H100.", "rev-vdW-DF2 relaxation of a slab, 4 runs (112 to 142 atoms): 90 to 373 s each on 16 vCPUs (AMD EPYC, Intel Xeon).", "rev-vdW-DF2 single point on a slab, with a search for lower electronic states, 3 runs (112 to 142 atoms): 39 to 1,337 s each on 16 vCPUs (AMD EPYC).", "r²SCAN+rVV10 single point on a slab, with a search for lower electronic states, 2 runs (112 to 142 atoms): 229 to 269 s each on 16 vCPUs (AMD EPYC).", "optB88-vdW single point on a slab, with a search for lower electronic states, 2 runs (112 to 142 atoms): 59 to 105 s each on 16 vCPUs (AMD EPYC, Intel Xeon).", "RPBE single point on a slab, with a search for lower electronic states, 2 runs (112 to 142 atoms): 37 to 40 s each on 16 vCPUs (AMD EPYC).", "rev-vdW-DF2 force constants of an adsorbate by finite differences in the DFT code, 5 runs (142 atoms): 840 to 1,267 s each on 16 vCPUs (AMD EPYC, Intel Xeon)."]}